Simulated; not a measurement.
{"formula": "NaGd2CuS4", "space_group": "Cmcm", "property": "Bader charges", "method": {"name": "r²SCAN, with Bader's analysis of the density", "program": "our DFT code", "known_error": "In our tests on over 100 crystals, our DFT code's and VASP's mean charges of an element differed by 0.01 e in the median, and by about 0.3 e at most, in perchlorates, where our DFT code's match a calculation with all the electrons."}, "notes": ["Sites are numbered by element in the order of the structure's list, and are given only where an element's atoms differ by 0.05 e or more.", "A Bader charge is not an oxidation state: in a salt it's usually smaller, and in an alloy it also counts how the atoms share the space.", "Our own script averages the atoms' charges, and gives any maximum of the density on a bond between two like atoms of a non-metal or metalloid to those atoms.", "The remaining notes are on the crystal's structure and ground state.", "The gap in r²SCAN is typically 20 to 30% too narrow, by our tests.", "r²SCAN can choose the wrong magnetic order, or give one to a crystal that really has none."], "structure": {"cell": {"a": 3.936, "b": 13.148, "c": 13.721}, "sites": [["Na", "4c", 0, 0.1105, 0.25], ["Gd", "8f", 0, 0.3653, 0.0649], ["Cu", "4c", 0, 0.8411, 0.25], ["S", "4a", 0, 0, 0], ["S", "4c", 0, 0.4412, 0.25], ["S", "8f", 0, 0.2686, 0.6171]], "relaxed_in": "r²SCAN", "starting_structure": "a calculated one, made by putting other elements into a structure from the Materials Project or the Crystallography Open Database and relaxing it with the learned potential PET-OMat"}, "values": {"mean_charges_e": {"Na": 0.89, "Gd": 1.9, "Cu": 0.43, "S": -1.28}, "charges_of_unlike_sites_e": {"S1": -1.35, "S2": -1.21, "S3": -1.28}, "mean_basin_volumes_Å3": {"Na": 10.4, "Gd": 16.4, "Cu": 13.6, "S": 30.2}}, "ground_state": {"method": "r²SCAN", "program": "our DFT code", "energy_above_hull_meV_per_atom": 9, "magnetic_order": "antiferromagnetic"}, "run_times": {"this_property": ["Our DFT code, r²SCAN single point with Bader charges (16 atoms, 180 k-points, spin-polarised): 99 s on 16 vCPUs (Intel Xeon)."]}}